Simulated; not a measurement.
{"formula": "Cu2Ga2SeS3", "space_group": "C2", "property": "point defect", "of": {"defect": "N on Se's site"}, "method": {"name": "r²SCAN supercell at one k-point, searched from several starting structures in PBEsol, corrected for its size, and set against HSE06's band edges", "program": "VASP 6.6.1, with our DFT code for the band edges and the permittivity, and pydefect 0.10.1 for the correction", "known_error": "Twenty-four acceptors' levels were 0.26 eV from measured ones on average, and mostly too deep; formation energies were 0.5 eV off for Schottky and Frenkel pairs, nearly all in halides, and a like calculation of neutral oxygen vacancies was 0.8 eV off."}, "notes": ["Charges from +1 to −1 were calculated, in a supercell of 48 atoms whose images lie 10.0 Å apart. There, at one mean-value k-point, away from Γ, VASP relaxed eight defect structures with PBEsol, and then, with r²SCAN, the best at each charge that the defect held. A relaxation stops, often at its first step in the second functional, once it is predicted to gain under 4 meV more in the first or 8 meV in the second, and that gain is counted. One that runs out of steps may have up to 50 meV left. The size correction (after Kumagai and Oba) uses a static permittivity of 9.9 to 10.7 by axis.", "N₂ is taken as no richer than at 1000 K and 1 bar, and all else is at 0 K.", "The remaining notes are on the crystal's structure and ground state.", "r²SCAN puts Cu's and Ag's filled d levels too high, so such a compound's gap is typically 0.6 to 1.1 eV too narrow, and can close."], "caution": "Some of these results are doubtful; see the notes after them.", "structure": {"cell": {"a": 11.926, "b": 5.38, "c": 5.397, "beta": 116.67}, "sites": [["Cu", "4c", 0.1324, 0, 0.8679], ["Ga", "4c", 0.1267, 0.4804, 0.3825], ["Se", "2a", 0, 0.7444, 0], ["S", "2b", 0, 0.2353, 0.5], ["S", "4c", 0.2498, 0.2355, 0.2522]], "relaxed_in": "r²SCAN", "starting_structure": "a calculated one from the Open Quantum Materials Database"}, "values": {"host_band_gap_eV": 1.93, "stable_charges": [0, -1], "transition_levels": [{"charges": "0/-1", "above_valence_band_eV": 0.08, "below_conduction_band_eV": 1.86, "kind": "probably a shallow acceptor"}], "formation_energy_with_fermi_level_at_valence_band_top_eV": {"0": 2.63, "-1": 2.71}, "formation_energy_with_fermi_level_in_mid_gap_eV": 1.74, "growth_for_these_energies": {"favours_the_defect": "most", "chemical_potentials_from_elements_at_0_K_eV": {"N": -1.03, "Se": -0.91}, "in_equilibrium_with": ["elemental Cu", "N₂ gas at 1000 K and 1 bar", "solid CuGaSe₂ from the Materials Project", "solid GaSe from the Materials Project"]}, "unpaired_electrons": {"0": 1, "-1": 0}}, "ground_state": {"method": "r²SCAN", "program": "our DFT code", "energy_above_hull_meV_per_atom": 5, "magnetic_order": "none"}, "notes_on_the_results": {"notes": ["Aligned by the mean electrostatic potential, HSE06's valence-band top lies 0.67 eV below r²SCAN's, and its conduction-band bottom 0.18 eV above r²SCAN's, whose gap is 1.08 eV with the supercell's settings. Unless it is said below, a deep level stays put while those edges move, so its depth changes by that edge's shift.", "At a charge of 0 the hole has a wide orbital made of the band's own states, so that hole's energy is counted from the valence-band top, and moves with it from r²SCAN to HSE06.", "At a charge of −1, it has 2 Ga at 1.90 Å and 2 Cu at 1.99 Å, where Se had 2 Ga at 2.40 Å and 2 Cu at 2.43 Å. At a charge of 0, with one unpaired electron and 46% of the atoms' spin on two Cu and one N, it has 2 Ga at 1.92 Å and 2 Cu at 1.99 Å, where Se had 2 Ga at 2.40 Å and 2 Cu at 2.43 Å.", "These energies put the crystal 5 meV per atom above its competing phases of other formulas, which is within the functional's error, so it is taken as level with them, which narrows the chemical potentials' range or fixes them.", "The level (0/−1) is probably shallow, since nearly all of its depth is the correction for the cell's size. Only the nearest neighbours are listed, so longer bonds may be left out."]}, "run_times": {"this_property": ["Our DFT code, r²SCAN single point (8 atoms, 60 k-points): 6 s on 4 vCPUs (AMD EPYC).", "Our DFT code, HSE06 single point (8 atoms, 5×5×5 k-mesh): 72 s on 16 vCPUs (AMD EPYC).", "Our DFT code, r²SCAN single point with band energies (8 atoms, 128 k-points, bands at 4 k-points): 9 s on 4 vCPUs (AMD EPYC).", "Our DFT code, r²SCAN DFPT Γ-point phonons, permittivity and Born charges with their ground state (8 atoms, 128 k-points, 432-point k-mesh for the density and further k-points of its own for the field's response): 2.0 min on 16 vCPUs (AMD EPYC).", "pydefect, finite-size charge corrections, 7 runs: 2 to 3 s each on 4 vCPUs (AMD EPYC), summing to 15 s.", "Its runs, timed or not, include those on the perfect crystal, and any on an element, but not those behind its hull of competing phases."]}}